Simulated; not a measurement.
{"formula": "Sr3Fe2TiO9", "space_group": "P4/mmm", "property": "magnetic ground state among collinear orders", "method": {"name": "r²SCAN+U (U = 2.5 eV on Fe and 1.4 eV on Ti)", "program": "dft", "known_error": "On oxides and halides with a U in our tests, it told rightly whether a magnet has a net moment or is an antiferromagnet in 158 of 184, missed measured ordered moments by 0.3 μB on average, and gave an order to 10 of 11 that really have none. Its competing phases and elements may have used any of our builds. Put on one zero, their energies agreed within 0.13 meV per atom in nine of ten, but about one magnetic run in fifty ended in another state."}, "notes": ["The moments are spins alone, and a site's is that within a sphere whose radius is about 0.4 of its atom's shortest bond.", "A label such as O3 counts that element's sites, in the structure's order.", "The polarisation is averaged over about 0.1 eV."], "caution": "Some of these results are doubtful; see the notes after them.", "values": {"magnetic_order": "ferromagnetic", "kind_of_order_is_decided_in_this_method": true, "net_moment_μB_per_formula_unit": 8.0, "magnetisation_T": 0.54, "site_moments_μB": {"Fe": 3.49, "O3": 0.05, "O4": 0.05}, "spin_polarisation_at_fermi_level_percent": 92, "whole_band_gap_of_the_insulating_spin_eV": 1.13, "list_of_orders": [{"order": "parallel spins", "energy_meV_per_magnetic_atom": 0}, {"order": "spins opposed in none of the Fe–Fe pairs at 3.84 Å, none at 3.87 Å and all at 7.76 Å", "energy_meV_per_magnetic_atom": 4.6}, {"order": "spins opposed in none of the Fe–Fe pairs at 3.84 Å, 1/4 at 3.87 Å and none at 7.76 Å", "energy_meV_per_magnetic_atom": 31}, {"order": "spins opposed in all of the Fe–Fe pairs at 3.84 Å, none at 3.87 Å and none at 7.76 Å", "energy_meV_per_magnetic_atom": 84}, {"order": "spins opposed in all of the Fe–Fe pairs at 3.84 Å, all at 3.87 Å and none at 7.76 Å", "energy_meV_per_magnetic_atom": 378}]}, "structure": {"cell": {"a": 3.875, "c": 11.594}, "sites": [["Sr", "1a", 0, 0, 0], ["Sr", "2g", 0, 0, 0.3294], ["Fe", "2h", 0.5, 0.5, 0.1655], ["Ti", "1d", 0.5, 0.5, 0.5], ["O", "1c", 0.5, 0.5, 0], ["O", "2e", 0, 0.5, 0.5], ["O", "2h", 0.5, 0.5, 0.3309], ["O", "4i", 0, 0.5, 0.1652]], "relaxed_in": "r²SCAN+U (U = 2.5 eV on Fe and 1.4 eV on Ti)", "starting_structure": "a calculated one, made by putting other elements into a structure from the Materials Project or the Crystallography Open Database and relaxing it with the learned potential PET-OMat"}, "ground_state": {"method": "r²SCAN+U", "program": "dft", "energy_above_hull_meV_per_atom": 5}, "notes_on_the_results": {"notes": ["By their coarse meshes of k-points, the list's energies can be several meV off.", "The pairs that O bridges at over 140° are Fe–O–Fe at 3.84 Å (180°) and 3.87 Å (180°).", "This is the lowest state found from 14 collinear starts. The list's distances and energies, per Fe, are from rougher runs with fewer k-points, on the structure relaxed from parallel spins. With the full k-points, and relaxed only where that promised a gain, the best other state lies 6.0 meV per Fe higher. The list leaves out further states, from +105 up.", "The Fe ions lie on a symmetry axis and, by a rough count from the net moment, may have their d level partly filled, and no run started from a Jahn–Teller distortion that alternates from ion to ion. So r²SCAN+U could have missed a gap that needs such a distortion, or an order of the orbitals or charges.", "The electrons with a U may settle in several states, and this is the lowest that a search found in this cell.", "It is a half-metal, with its gap in the minority spin. The polarisation's average reaches an edge of that gap, so the polarisation isn't a half-metal's 100% in the other spin, and the crystal may only be near one.", "The crystal comes out as a metal with its U, which suits insulators: a U favours moments, and an order of charges or orbitals that would open a gap can be missed."]}}